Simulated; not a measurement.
{"formula": "MoSe2", "space_group": "P6_3/mmc", "property": "a dopant's or impurity's charge states, levels and formation energy", "of": {"defect": "Be on Mo's site"}, "series": ["Guests on Mo's site in MoSe2 (P6_3/mmc)", "Be on Mo's site in different crystals"], "results": {"r²SCAN+rVV10": {"method": {"name": "r²SCAN+rVV10 supercell at one k-point, searched from several starting structures in PBEsol, corrected for its size, and set against HSE06's band edges, with the energies of the states that are stable or nearly so from a larger supercell of 114 atoms at four k-points", "program": "VASP 6.6.1 for the supercells and the alignment of the band edges, and our DFT code for the host's permittivities, gap in HSE06 and competing phases, with our own scripts for the search, the relaxations and the size correction", "known_error": "As it's run here, against 16 measured levels of s and p elements on a site (12 in Si or Ge), this method was 0.09 eV off on average, or 7% of the gap (34% at worst), where guessing mid-gap is 31% off. That passed our mark. It gave no value for 2 more. The tests of the method as it's run here weren't blind: the calculation, and our rules for which values count, were refined after results on those cases had been seen, though nothing was fitted to them. Formation energies were checked only for 8 interstitial 3d metals in Si, and were 0.43 eV (16%) from measured ones on average, and mostly too low.", "formation_energies": "They are VASP's, all raised by 0.02 eV, which is our DFT code's difference from it on single points at a charge of −1, each with its own elements. That is because VASP's PAW files here are lighter."}, "values": {"host_band_gap_in_HSE06_eV": 1.39, "stable_charges": [0, -1, -2], "further_charges_may_be_stable": true, "transition_levels": [{"charges": "0/-1", "above_valence_band_eV": 0.27, "below_conduction_band_eV": 1.12}, {"charges": "-1/-2", "above_valence_band_eV": 0.93, "below_conduction_band_eV": 0.46}], "formation_energy_with_fermi_level_at_valence_band_top_eV": {"+2": 4.5, "+1": 4.0, "0": 3.92, "-1": 4.19, "-2": 5.12}, "formation_energy_with_fermi_level_in_mid_gap_eV": 3.49, "growth_for_these_energies": {"favours_the_defect": "most", "chemical_potentials_from_elements_at_0_K_eV": {"Be": -1.88, "Mo": -2.27}, "in_equilibrium_with": ["elemental Se", "solid BeSe from the Materials Project"]}, "capture_of_a_carrier": {"check_of_the_relaxation_energy": {"method": "r²SCAN+rVV10 in VASP, on its own structures, corrected for each cell's size", "in_the_first_supercell_at_one_k_point_eV": 0.06, "in_114_atoms_with_four_k_points_eV": 0.07}, "charge_before": -2, "captures": "hole", "zero_phonon_line_eV": 0.93, "relaxation_energy_eV": 0.06, "mean_phonon_energy_meV": null, "huang_rhys_factor": null, "classical_barrier_to_nonradiative_capture_eV": null, "emission_peak_if_radiative_eV": 0.87, "emission_width_at_300_K_eV": 0.13}}, "bader_charges": {"method": "Bader's partition of r²SCAN+rVV10's density in our DFT code, on VASP's structures and spins, in units of e. They are usually much smaller than formal charges.", "by_the_cell's_charge": {"0": {"guest": 1.63, "atom_that_it_replaces": 1.07, "nearest_neighbours": [{"element": "Se", "count": 4, "mean_charge": -0.8, "in_the_perfect_crystal": -0.53}]}, "−1": {"guest": 1.63, "atom_that_it_replaces": 1.07, "nearest_neighbours": [{"element": "Se", "count": 4, "mean_charge": -0.83, "in_the_perfect_crystal": -0.53}]}, "−2": {"guest": 1.63, "atom_that_it_replaces": 1.07, "nearest_neighbours": [{"element": "Se", "count": 4, "mean_charge": -0.86, "in_the_perfect_crystal": -0.53}]}, "−3": {"guest": 1.62, "atom_that_it_replaces": 1.07, "nearest_neighbours": [{"element": "Se", "count": 5, "mean_charge": -0.82, "in_the_perfect_crystal": -0.53}]}}}, "second_code": {"method": "Our DFT code repeated the stable states in r²SCAN+rVV10 as single points on VASP's structures and spins, with its own PAW files and its own energies of the elements. It then searched each for a lower electronic state, with the spin free and the atoms held. The structures, the band edges, any change in a larger supercell and any hydrogen-like estimate are taken from the first calculation, so those aren't checked.", "levels_above_valence_band": {"(0/−1)": {"VASP_eV": 0.27, "dft_eV": 0.26, "difference_as_percent_of_the_gap": -0.6}, "(−1/−2)": {"VASP_eV": 0.93, "dft_eV": 0.94, "difference_as_percent_of_the_gap": 0.6}}, "formation_energy_from_the_elements_in_mid_gap": {"VASP_eV": 3.86, "dft_eV": 3.88, "difference_as_percent": 0.5}, "search_by_charge": {"0": "It found no state more than 0.05 eV lower.", "−1": "It found no state more than 0.05 eV lower.", "−2": "It found no state more than 0.05 eV lower.", "−3": "It found no state more than 0.05 eV lower."}}}, "HSE06": {"method": {"name": "HSE06 supercell at one k-point, with the atoms relaxed from where r²SCAN+rVV10 left them after a search in PBEsol, and corrected for its size, with r²SCAN+rVV10's changes of energy in a larger supercell of 114 atoms at four k-points", "program": "Our DFT code, after the semilocal runs in VASP 6.6.1, with our own scripts for the search, the relaxations and the size correction", "known_error": "As it's run here, against 18 measured levels of s and p elements on a site (13 in Si or Ge), this method was 0.08 eV off on average, or 9% of the gap (36% at worst), and mostly too high, where guessing mid-gap is 32% off. That passed our mark. The tests of the method as it's run here weren't blind: the calculation, and our rules for which values count, were refined after results on those cases had been seen, though nothing was fitted to them."}, "values": {"host_band_gap_eV": 1.41, "stable_charges": [0, -1, -2], "further_charges_may_be_stable": true, "transition_levels": [{"charges": "0/-1", "above_valence_band_eV": 0.21, "below_conduction_band_eV": 1.21}, {"charges": "-1/-2", "above_valence_band_eV": 0.86, "below_conduction_band_eV": 0.56}], "capture_of_a_carrier": {"check_of_the_relaxation_energy": {"method": "r²SCAN+rVV10 in VASP, on its own structures, corrected for each cell's size", "in_the_first_supercell_at_one_k_point_eV": 0.06, "in_114_atoms_with_four_k_points_eV": 0.07}, "charge_before": -2, "captures": "hole", "zero_phonon_line_eV": 0.86, "relaxation_energy_eV": 0.05, "mean_phonon_energy_meV": null, "huang_rhys_factor": null, "classical_barrier_to_nonradiative_capture_eV": null, "emission_peak_if_radiative_eV": 0.81, "emission_width_at_300_K_eV": 0.12}}}, "DD-RSH-CAM": {"method": {"name": "DD-RSH-CAM supercell at one k-point, with the atoms relaxed from where r²SCAN+rVV10 left them after a search in PBEsol, and corrected for its size, with r²SCAN+rVV10's changes of energy in a larger supercell of 114 atoms at four k-points", "program": "Our DFT code, after the semilocal runs in VASP 6.6.1, with our own scripts for the search, the relaxations and the size correction", "known_error": "As it's run here, against 16 measured levels of s and p elements on a site (13 in Si or Ge), this method was 0.10 eV off on average, or 10% of the gap (42% at worst), and mostly too high, where guessing mid-gap is 31% off. That passed our mark. It gave no value for 2 more. The tests of the method as it's run here weren't blind: the calculation, and our rules for which values count, were refined after results on those cases had been seen, though nothing was fitted to them."}, "values": {"host_band_gap_eV": 1.38, "stable_charges": [0, -1, -2], "further_charges_may_be_stable": true, "transition_levels": [{"charges": "0/-1", "above_valence_band_eV": 0.2, "below_conduction_band_eV": 1.19}, {"charges": "-1/-2", "above_valence_band_eV": 0.86, "below_conduction_band_eV": 0.52}], "capture_of_a_carrier": {"check_of_the_relaxation_energy": {"method": "r²SCAN+rVV10 in VASP, on its own structures, corrected for each cell's size", "in_the_first_supercell_at_one_k_point_eV": 0.06, "in_114_atoms_with_four_k_points_eV": 0.07}, "charge_before": -2, "captures": "hole", "zero_phonon_line_eV": 0.86, "relaxation_energy_eV": 0.05, "mean_phonon_energy_meV": null, "huang_rhys_factor": null, "classical_barrier_to_nonradiative_capture_eV": null, "emission_peak_if_radiative_eV": 0.82, "emission_width_at_300_K_eV": 0.12}}}}, "agreement": "The functionals r²SCAN+rVV10, HSE06 and DD-RSH-CAM agree that this defect can turn negative (an acceptor level), and that it is stable at a charge of 0, −1 and −2. A level counts here however deep it is, and needn't dope the crystal. Further charges may be stable in each. Of the levels that can be compared, (−1/−2) differs most: r²SCAN+rVV10, HSE06 and DD-RSH-CAM put it 67%, 61% and 62% of the way up their gaps, and differ by 6% of the gap. These results aren't independent: the hybrids start from r²SCAN+rVV10's structures and spins, or from each other's, and try no other charge, and r²SCAN+rVV10 takes HSE06's band edges.", "formation_energy_from_the_elements_in_mid_gap": {"about": "The guest comes from its element at 0 K, and any atom that it replaces returns to its own, so no compound limits their chemical potentials. The Fermi level is in the middle of HSE06's gap, and each method has its own lowest charge there. The elements have r²SCAN's structures and magnetic orders in each method, but for weak moments and moves worth under 0.05 eV, and any change that r²SCAN found in a larger supercell is added in each. Unless it's noted otherwise, the r²SCAN and rev-vdW-DF2 values are VASP's, shifted by our DFT code's difference from it on single points in r²SCAN. The HSE06 value comes from the same code and supercells as its levels, with no dispersion forces. The rev-vdW-DF2 value comes from single points in VASP on r²SCAN's structures and spins, at each charge within 0.5 eV of the lowest in r²SCAN. HSE06's and rev-vdW-DF2's formation energies haven't been checked against measurements. HSE06's value rests on elemental Mo, and a hybrid is poorly suited to a metal with partly filled d bands.", "r²SCAN+rVV10": {"program": "VASP, shifted towards our DFT code", "charge": -1, "energy_eV": 3.88}, "HSE06": {"program": "our DFT code", "charge": -1, "energy_eV": 3.96, "by_charge_with_fermi_level_at_valence_band_top_eV": {"0": 4.45, "−1": 4.66, "−2": 5.52}}, "rev-vdW-DF2": {"program": "VASP, shifted towards our DFT code", "charge": -1, "energy_eV": 3.84}, "agreement": {"on_the_sign": "they agree", "spread_eV": 0.12, "spread_as_percent_of_the_mean_size": 3}}, "explaining_quantities": {"about": "These are for the first supercell, and the charges that came out stable, except those whose energy is only an estimate. Each functional relaxes from the last one's structure, and stops once it's predicted to gain under 8 meV more (16 in r²SCAN, after its first step), so distances may be a few hundredths of an Å off its own minimum, or still the last one's. One k-point can split bonds that should be equal, by as much as 6% for a soft centre in a narrow gap, and so a splitting of that size doesn't show a real distortion. A guest's move off its site may be false too. Orbitals are Kohn–Sham ones at the supercell's one k-point, which misses the band edges, and count from that functional's own valence-band top with no correction for the cell's charge, so they aren't transition levels. The nearest atoms needn't all be bonded.", "host_band_edges_on_r²SCAN+rVV10's_structure_with_the_mean_potentials_aligned": {"r²SCAN+rVV10": {"valence_band_top_eV": 0.0, "conduction_band_bottom_eV": 0.98}, "HSE06": {"valence_band_top_eV": -0.24, "conduction_band_bottom_eV": 1.15}}, "host_static_permittivity_in_r²SCAN_principal_values": [6.8, 16.4, 16.4], "r²SCAN+rVV10": {"moments_and_shares": "within VASP's atomic spheres", "nearest_atoms_of_the_replaced_atom_Å": {"Se": [2.52, 2.52, 2.53, 2.53, 2.53, 2.53]}, "by_charge": {"0": {"no_atom_moved_in_this_functional": true, "nearest_atoms_Å": {"Se": [2.16, 2.23, 2.24, 2.36], "Mo": [3.15, 3.18]}, "guest_off_its_site_Å": 0.83, "largest_move_of_a_host_atom_Å": 0.59, "the_cell's_moment_μB": 0, "highest_filled_orbital": {"eV": -0.14, "percent_on_the_guest": 0}, "lowest_empty_orbital": {"eV": 0.23, "percent_on_the_guest": 1}}, "-1": {"no_atom_moved_in_this_functional": true, "nearest_atoms_Å": {"Se": [2.16, 2.23, 2.24, 2.33], "Mo": [3.13, 3.14]}, "guest_off_its_site_Å": 0.78, "largest_move_of_a_host_atom_Å": 0.52, "the_cell's_moment_μB": 3, "moment_on_the_guest_μB": 0.01, "highest_filled_orbital": {"eV": 0.24, "percent_on_the_guest": 0}, "lowest_empty_orbital": {"eV": 0.58, "percent_on_the_guest": 0}}, "-2": {"no_atom_moved_in_this_functional": true, "nearest_atoms_Å": {"Se": [2.17, 2.23, 2.23, 2.29], "Mo": [3.14, 3.16]}, "guest_off_its_site_Å": 0.74, "largest_move_of_a_host_atom_Å": 0.57, "the_cell's_moment_μB": 2, "moment_on_the_guest_μB": 0.01, "highest_filled_orbital": {"eV": 0.57, "percent_on_the_guest": 0}, "lowest_empty_orbital": {"eV": 0.93, "percent_on_the_guest": 1}}, "-3": {"is_settled": false, "no_atom_moved_in_this_functional": true, "nearest_atoms_Å": {"Se": [2.27, 2.27, 2.4, 2.41, 2.42], "Mo": [2.91]}, "guest_off_its_site_Å": 0.61, "largest_move_of_a_host_atom_Å": 0.38, "the_cell's_moment_μB": 1, "moment_on_the_guest_μB": 0.01, "highest_filled_orbital": {"eV": 0.79, "percent_on_the_guest": 1}, "lowest_empty_orbital": {"eV": 1.11, "percent_on_the_guest": 0}}}}, "HSE06": {"moments_and_shares": "Hirshfeld's and Voronoi's, in our DFT code", "nearest_atoms_of_the_replaced_atom_Å": {"Se": [2.51, 2.51, 2.51, 2.51, 2.52, 2.52]}, "by_charge": {"0": {"nearest_atoms_Å": {"Se": [2.15, 2.22, 2.23, 2.34], "Mo": [3.15, 3.18]}, "guest_off_its_site_Å": 0.83, "largest_move_of_a_host_atom_Å": 0.59, "the_cell's_moment_μB": 0, "highest_filled_orbital": {"eV": -0.28, "percent_on_the_guest": 1}, "lowest_empty_orbital": {"eV": 0.67, "percent_on_the_guest": 1}}, "-1": {"nearest_atoms_Å": {"Se": [2.15, 2.22, 2.23, 2.31], "Mo": [3.14, 3.16]}, "guest_off_its_site_Å": 0.78, "largest_move_of_a_host_atom_Å": 0.53, "the_cell's_moment_μB": 3, "moment_on_the_guest_μB": 0.03, "highest_filled_orbital": {"eV": 0.18, "percent_on_the_guest": 1}, "lowest_empty_orbital": {"eV": 1.06, "percent_on_the_guest": 2}}, "-2": {"nearest_atoms_Å": {"Se": [2.16, 2.22, 2.23, 2.28], "Mo": [3.15, 3.17]}, "guest_off_its_site_Å": 0.74, "largest_move_of_a_host_atom_Å": 0.57, "the_cell's_moment_μB": 2, "moment_on_the_guest_μB": 0.02, "highest_filled_orbital": {"eV": 0.63, "percent_on_the_guest": 2}, "lowest_empty_orbital": {"eV": 1.48, "percent_on_the_guest": 2}}, "-3": {"is_settled": false, "nearest_atoms_Å": {"Se": [2.25, 2.26, 2.39, 2.4, 2.42], "Mo": [2.93]}, "guest_off_its_site_Å": 0.61, "largest_move_of_a_host_atom_Å": 0.37, "the_cell's_moment_μB": 1, "moment_on_the_guest_μB": 0.01, "highest_filled_orbital": {"eV": 0.83, "percent_on_the_guest": 2}, "lowest_empty_orbital": {"eV": 1.54, "percent_on_the_guest": 0}}}}, "DD-RSH-CAM": {"moments_and_shares": "Hirshfeld's and Voronoi's, in our DFT code", "nearest_atoms_of_the_replaced_atom_Å": {"Se": [2.51, 2.51, 2.52, 2.52, 2.52, 2.52]}, "by_charge": {"+1": {"is_settled": false, "nearest_atoms_Å": {"Se": [2.15, 2.22, 2.23, 2.35], "Mo": [3.14, 3.16]}, "guest_off_its_site_Å": 0.84, "largest_move_of_a_host_atom_Å": 0.55, "the_cell's_moment_μB": 1, "moment_on_the_guest_μB": 0.01, "highest_filled_orbital": {"eV": -0.29, "percent_on_the_guest": 0}, "lowest_empty_orbital": {"eV": 0.2, "percent_on_the_guest": 2}}, "0": {"nearest_atoms_Å": {"Se": [2.15, 2.22, 2.23, 2.34], "Mo": [3.15, 3.17]}, "guest_off_its_site_Å": 0.83, "largest_move_of_a_host_atom_Å": 0.59, "the_cell's_moment_μB": 0, "highest_filled_orbital": {"eV": -0.25, "percent_on_the_guest": 1}, "lowest_empty_orbital": {"eV": 0.66, "percent_on_the_guest": 1}}, "-1": {"nearest_atoms_Å": {"Se": [2.15, 2.22, 2.23, 2.31], "Mo": [3.14, 3.15]}, "guest_off_its_site_Å": 0.78, "largest_move_of_a_host_atom_Å": 0.53, "the_cell's_moment_μB": 3, "moment_on_the_guest_μB": 0.03, "highest_filled_orbital": {"eV": 0.17, "percent_on_the_guest": 1}, "lowest_empty_orbital": {"eV": 1.07, "percent_on_the_guest": 2}}, "-2": {"nearest_atoms_Å": {"Se": [2.16, 2.22, 2.23, 2.28], "Mo": [3.15, 3.17]}, "guest_off_its_site_Å": 0.74, "largest_move_of_a_host_atom_Å": 0.57, "the_cell's_moment_μB": 2, "moment_on_the_guest_μB": 0.02, "highest_filled_orbital": {"eV": 0.59, "percent_on_the_guest": 2}, "lowest_empty_orbital": {"eV": 1.45, "percent_on_the_guest": 2}}, "-3": {"is_settled": false, "nearest_atoms_Å": {"Se": [2.26, 2.26, 2.39, 2.4, 2.42], "Mo": [2.92]}, "guest_off_its_site_Å": 0.61, "largest_move_of_a_host_atom_Å": 0.37, "the_cell's_moment_μB": 1, "moment_on_the_guest_μB": 0.01, "highest_filled_orbital": {"eV": 0.75, "percent_on_the_guest": 2}, "lowest_empty_orbital": {"eV": 1.54, "percent_on_the_guest": 0}}}}}, "structure": {"host": {"relaxed_in": "r²SCAN+rVV10", "relaxed_by": "our DFT code", "cell": {"a": 3.305, "c": 13.093}, "sites": [["Mo", "2c", "1/3", "2/3", 0.25], ["Se", "4f", "1/3", "2/3", 0.6234]], "starting_structure": "a calculated one from the Materials Project"}, "defect_in_r²SCAN+rVV10": {"supercell_vectors_Å": [[9.916, 0.0, 0.0], [4.958, 8.588, 0.0], [0.0, 0.0, 13.093]], "the_16_nearest_atoms_from_the_guest_by_charge_Å": {"0": [["Se", -1.58, -0.95, 1.11], ["Se", 0.2, 2.08, 0.78], ["Se", 1.91, -0.9, 0.75], ["Se", -1.0, -0.61, -2.04], ["Mo", -3.06, 0.15, -0.74], ["Mo", -1.37, -2.77, -0.74], ["Se", 0.22, 2.17, -2.51], ["Se", 2.02, -0.94, -2.53], ["Mo", -1.48, 3.1, -0.84], ["Mo", 1.97, -2.88, -0.85], ["Mo", 1.86, 3.04, -0.92], ["Mo", 3.59, 0.04, -0.93], ["Se", -3.07, 2.06, 0.86], ["Se", 0.28, -3.74, 0.86], ["Se", 3.48, 1.97, 0.72], ["Se", 0.27, 0.12, 4.11]], "-1": [["Se", -1.56, -0.92, 1.18], ["Se", 0.26, 2.05, 0.84], ["Se", 1.91, -0.82, 0.83], ["Se", -1.03, -0.61, -2.0], ["Mo", -3.05, 0.15, -0.66], ["Mo", -1.39, -2.74, -0.66], ["Se", 0.29, 2.16, -2.45], ["Se", 2.01, -0.85, -2.45], ["Mo", -1.37, 3.09, -0.79], ["Mo", 2.0, -2.76, -0.79], ["Mo", 1.94, 3.07, -0.82], ["Mo", 3.64, 0.12, -0.82], ["Se", -3.01, 2.1, 0.91], ["Se", 0.33, -3.68, 0.91], ["Se", 3.55, 2.04, 0.84], ["Se", 0.3, 0.16, 4.17]], "-2": [["Se", -1.55, -0.92, 1.21], ["Se", 0.23, 2.04, 0.88], ["Se", 1.88, -0.85, 0.85], ["Se", -1.04, -0.62, -1.95], ["Mo", -3.08, 0.15, -0.61], ["Mo", -1.4, -2.77, -0.62], ["Se", 0.25, 2.15, -2.39], ["Se", 2.01, -0.89, -2.42], ["Mo", -1.44, 3.08, -0.72], ["Mo", 1.98, -2.82, -0.74], ["Mo", 1.89, 3.08, -0.77], ["Mo", 3.63, 0.07, -0.78], ["Se", -3.06, 2.08, 0.97], ["Se", 0.3, -3.7, 0.96], ["Se", 3.5, 2.0, 0.87], ["Se", 0.27, 0.11, 4.19]], "-3, not settled": [["Se", 0.44, 1.74, -1.38], ["Se", -1.29, -1.26, -1.39], ["Se", -1.04, -1.18, 1.81], ["Se", 0.48, 1.5, 1.83], ["Se", 1.91, -1.12, -0.97], ["Mo", -1.23, 2.62, 0.31], ["Mo", -2.91, -0.24, 0.31], ["Se", 2.26, -1.32, 2.2], ["Mo", 2.09, 2.72, 0.35], ["Mo", -1.29, -3.21, 0.34], ["Se", -2.9, 1.68, -1.32], ["Se", -2.84, 1.65, 1.99], ["Mo", 3.82, -0.31, 0.46], ["Mo", 2.18, -3.17, 0.48], ["Se", 3.72, 1.6, -1.23], ["Se", 0.49, -4.04, -1.23]]}}}, "notes": {"on all the methods": ["Charges from +2 to −4 were calculated, in a supercell of 54 atoms whose images lie 9.9 Å apart. There, at one mean-value k-point, away from Γ, VASP relaxed 134 defect structures with PBEsol, and then, with r²SCAN+rVV10, the best at each charge that the defect held. A relaxation stops, often at its first step in the second functional, once it is predicted to gain under 4 meV more in the first or 8 meV in the second (16 after its first step), and that gain is counted. One that runs out of steps may have up to 50 meV left. The size correction (after Kumagai and Oba) uses a static permittivity of 6.8 to 16.4 by axis. That correction takes the crystal as uniform, and served for the search's comparisons of sites, structures and spins in PBEsol and r²SCAN+rVV10, and for relaxation energies. For the formation energies and levels it was then replaced, in each functional and supercell, by a like correction for a Gaussian charge in a stack of dielectric slabs, one for each layer, with 0.6 Å of vacuum between them and the same overall permittivities. That includes a dipole across the nearest gap between layers, whose size was matched to the far atoms' potentials. None of the tests against measurements used the slabs. Of the structures in PBEsol, 84 began from random distortions, at charges of +2, +1, 0, −1, −2, −3 and −4. Where PBEsol left other forms near the best there, the lowest few were relaxed in r²SCAN+rVV10 too. Last, four in PBEsol began from the best structure of a nearby charge. That stage, with its finds carried to nearby charges, lowered the first supercell's own state by 0.11 eV at −2. Since the first supercell's size can decide between close structures, two more of them, at charges of +1 and −3, were relaxed in r²SCAN+rVV10 in a larger one too. No clearly lower state came of that.", "This Be has no valence electron left to give once the defect's charge is −2, so at 0 the further holes are on the host's atoms.", "Only the nearest neighbours are listed, so longer bonds may be left out.", "Every value leaves out spin–orbit coupling, which in r²SCAN+rVV10 hardly changes the host's gap.", "The host was relaxed with its symmetry kept. On a coarser k-mesh that both codes took, VASP's gap with the supercell's PAW files differs from our DFT code's in HSE06 by −0.001 eV (−0.1%), and in DD-RSH-CAM by +0.014 eV (+1.0%).", "DD-RSH-CAM's share of exact exchange comes from the electronic permittivity in r²SCAN, and wasn't made self-consistent. Fitted to the screening in the random-phase approximation on r²SCAN's bands, its inverse range is 1.35 Å⁻¹.", "The search can still miss a lower structure. In 91 settled defects of a random sample, twelve further random starting structures at each charge that they held lowered the least energy at some Fermi level by over 0.1 eV in 11, in r²SCAN's first supercell. The median of those falls was 0.4 eV (17% of the gap), and the largest 1.9 eV. Counting unstable charges too, 27 of 424 states fell by over 0.1 eV. This record's values include no such further random structures.", "At a charge of −2, the stage with random starts replaced the search's earlier state, for a gain of under 0.5 eV. That earlier state didn't go on to any larger supercell or hybrid, where it could be the lower. ", "To scale any error here, 0.1 eV is 7.2% of this crystal's gap in HSE06. The tests and other runs of ours that the methods' notes cite mostly used earlier builds of the programs."], "on r²SCAN+rVV10": ["Aligned by the mean electrostatic potential, HSE06's valence-band top lies 0.24 eV below r²SCAN+rVV10's, and its conduction-band bottom 0.18 eV above r²SCAN+rVV10's, whose gap is 0.98 eV with the supercell's settings. Unless it is said below, a deep level stays put while those edges move, so its depth changes by that edge's shift.", "With r²SCAN+rVV10, VASP also relaxed the states that are stable or nearly so in a larger supercell, of 114 atoms whose images lie 14.4 Å apart, and corrected them likewise. That changed their energies by +0.21 eV at +1, +0.27 eV at 0, +0.01 eV at −1, 0.00 eV at −2, −0.07 eV at −3 and −0.19 eV at −4. In that cell they and the perfect crystal were last relaxed with four k-points in place of one, which by itself changed their energies by up to 0.03 eV, except that a state with a trapped or a widely spread carrier kept one, and takes that change from a state without it. The results include those changes, while the structures and the relaxation that follows a capture are the first cell's. Any other charge takes the change of the nearest one that was repeated. Counting from the valence-band top, the first cell alone gave (0/−1) at 0.53 eV; (−1/−2) at 0.94 eV. Not all of that is settled. A still larger cell might move (0/−1) by up to as much again, either way.", "No positive state was found to be stable in the gap (though the crossing (+1/0) lies only 0.09 eV inside the valence band).", "At a charge of −2, with two unpaired electrons and 79% of the atoms' spin on five Mo, it has 4 Se at 2.17 to 2.29 Å, where Mo had 6 Se at 2.53 Å (of which 2 Se are now 3.22 to 3.27 Å away), and lies 0.7 Å off the site. At a charge of −1, with three unpaired electrons and 86% of the atoms' spin on six Mo, it has 4 Se at 2.16 to 2.33 Å, where Mo had 6 Se at 2.53 Å (of which 2 Se are now 3.28 Å away), and lies 0.8 Å off the site. At a charge of −3, with one unpaired electron and 75% of the atoms' spin on three Mo, it has 5 Se at 2.27 to 2.42 Å, where Mo had 6 Se at 2.53 Å (of which 1 Se is now 3.41 Å away), and lies 0.6 Å off the site. At a charge of 0, it has 4 Se at 2.16 to 2.36 Å, where Mo had 6 Se at 2.53 Å (of which 2 Se are now 3.32 to 3.37 Å away), and lies 0.8 Å off the site.", "At a charge of −2 the defect can capture a hole from the valence-band top, which frees 0.93 eV. The atoms then move, by 1.8 amu^½ Å in mass-weighted distance, and give 0.06 eV to phonons, so the emission peaks at 0.87 eV. They relax too little within the cell for the phonons' energy to be told from noise, but by a classical estimate the band is 0.13 eV wide at half its height at 300 K. As it came, that energy is 27 meV, for a Huang–Rhys factor of 2.3, which is only for information. The two states' parabolas cross 3.0 eV up, which is the classical barrier to capture without light. Any error in HSE06's gap passes into these energies. With so little relaxation the barrier can't be told from noise either. In our tests of an earlier version of this method in GaN, emission peaks were 0.15 to 0.9 eV too low, or 4 to 26% of its gap.", "Each layer's mean position in its plane was held, since in a supercell one defect can make whole layers slide, as it couldn't in a large crystal. The spin isn't settled, since in the first supercell, with two unpaired electrons the charge of 0 lies only about 0.01 eV higher than with none; and with one unpaired electron the charge of −1 lies only about 0.02 eV higher than with three; and with no unpaired electrons the charge of −2 lies only about 0.12 eV higher than with two. No sure result came of the search for a distortion that traps a hole at a charge of −4, so a lower state at a charge of −3 may have been missed.", "At a charge of −3 the last electron lies on the host, is repelled by the defect, and is bound by less than the conduction-band bottom moves from r²SCAN to HSE06, so that charge isn't counted. Whether a charge more negative than −2 is stable isn't known, since that turns on an energy that this method can't give.", "These numbers aren't settled, and are only for information. With the Fermi level at the valence-band top, the formation energy came out at 6.48 eV at a charge of −3 and 8.08 eV at −4. Counted from the valence-band top, the runs put the level (−2/−3) at 1.36 eV.", "At a charge of +2 and +1, where it isn't stable, the last carriers may be the band's own, which only so small a cell holds near the defect.", "The chemical potentials rest on energies at 0 K in r²SCAN+rVV10, by our DFT code, of the elements, the host and any competing phases, each relaxed within its symmetry and searched for lower magnetic states in small cells. Those phases were picked from lists of known and predicted crystals by earlier calculations and learned potentials' estimates, so one may have been missed. Unmeasured cells that seem to be only the host with a little of the guest weren't counted."], "on HSE06": ["Our DFT code then relaxed the perfect cell and twelve of the defect's structures in HSE06, on the same lattice but without dispersion forces. The perfect cell's atoms moved by up to 0.02 Å, which gained 0.16 eV, and the defect's structures were given the same moves beforehand. The valence-band top and the gap of 1.41 eV are HSE06's by our DFT code for the crystal's own cell, whose atoms were relaxed likewise, but on a k-mesh and with its symmetry kept. That widened the gap by 0.02 eV.", "A charge of −3 isn't counted, since in r²SCAN the last carrier at −3 lies on the host, and is repelled by the defect.", "At each structure's end our DFT code searched for a lower electronic state, with the net spin free. The atoms were held in that search, so it can miss a state that is lower only once they have moved. At a charge of +2 it found a state 0.09 eV lower, with a net moment of 0.0 μB, which isn't counted, since a carrier is in a band or a wide orbital there, which gains too much by exchange with itself in so small a cell. At a charge of 0 the state that counts is that search's, with opposed moments and no net spin, and lies 0.11 eV below the state with no net spin from which the search began, which is part of its gain on relaxing. At a charge of −4 it found a state 0.05 eV lower, with a net moment of 2.0 μB, which isn't counted, since a carrier is in a band or a wide orbital there, which gains too much by exchange with itself in so small a cell.", "With r²SCAN+rVV10, VASP also relaxed the states that are stable or nearly so in a larger supercell, of 114 atoms whose images lie 14.4 Å apart, and corrected them likewise. That changed their energies by +0.21 eV at +1, +0.27 eV at 0, +0.01 eV at −1, 0.00 eV at −2, −0.07 eV at −3 and −0.19 eV at −4. In that cell they and the perfect crystal were last relaxed with four k-points in place of one, which by itself changed their energies by up to 0.03 eV, except that a state with a trapped or a widely spread carrier kept one, and takes that change from a state without it. HSE06 wasn't run in that cell, and its energies at those charges are given the same changes. A still larger cell might move a level by up to as much again, either way. Any other charge takes the change of the nearest one that was repeated.", "As the Fermi level rises through the gap, the defect's charge seems to go from 0 to −1, then −2, then −3. (0/−1) lies 0.21 eV above the valence-band top and 1.21 eV below the conduction-band bottom. (−1/−2) lies 0.86 eV above the valence-band top and 0.56 eV below the conduction-band bottom. (−2/−3) isn't settled, and came out 1.25 eV above the valence-band top and 0.16 eV below the conduction-band bottom. No positive state was found to be stable in the gap (though the crossing (+1/0) lies only 0.02 eV inside the valence band).", "Counting from the valence-band top, the study from r²SCAN+rVV10's energies, in HSE06's gap of 1.39 eV on r²SCAN's structure, has (0/−1) at 0.27 eV; (−1/−2) at 0.93 eV; (−2/−3) at 1.36 eV. Not all of that study's levels are settled.", "At a charge of −2, with two unpaired electrons and 83% of the atoms' spin on six Mo, it has 4 Se at 2.16 to 2.28 Å, where Mo had 6 Se at 2.51 Å (of which 2 Se are now 3.22 to 3.27 Å away), and lies 0.7 Å off the site. At a charge of −1, with three unpaired electrons and 81% of the atoms' spin on six Mo, it has 4 Se at 2.15 to 2.31 Å, where Mo had 6 Se at 2.51 Å (of which 2 Se are now 3.28 Å away), and lies 0.8 Å off the site. At a charge of −3, with one unpaired electron and 86% of the atoms' spin on four Mo, it has 5 Se at 2.25 to 2.42 Å, where Mo had 6 Se at 2.51 Å (of which 1 Se is now 3.40 Å away), and lies 0.6 Å off the site. At a charge of 0, it has 4 Se at 2.15 to 2.34 Å, where Mo had 6 Se at 2.51 Å (of which 2 Se are now 3.33 Å away), and lies 0.8 Å off the site.", "The defect's own relaxation in HSE06 gained 0.01 eV at +2, 0.01 eV at +1, 0.12 eV at 0, 0.01 eV at −1, 0.03 eV at −2, 0.03 eV at −3 and 0.01 eV at −4.", "At a charge of −2 the defect can capture a hole from the valence-band top, which frees 0.86 eV. The atoms then move, by 1.7 amu^½ Å in mass-weighted distance, and give 0.05 eV to phonons, so the emission peaks at 0.81 eV. They relax too little within the cell for the phonons' energy to be told from noise, but by a classical estimate the band is 0.12 eV wide at half its height at 300 K. As it came, that energy is 27 meV, for a Huang–Rhys factor of 1.9, which is only for information. The two states' parabolas cross 3.2 eV up, which is the classical barrier to capture without light. Any error in HSE06's gap passes into these energies. With so little relaxation the barrier can't be told from noise either. This hybrid's light, as it's calculated here, wasn't checked against measurement.", "Each layer's mean position in its plane was held, since in a supercell one defect can make whole layers slide, as it couldn't in a large crystal. That near the conduction-band bottom, and at so high a charge, (−2/−3) may not lie in the gap at all, given the error of the correction for the cell's size. No sure result came of the search for a distortion that traps a hole at a charge of −4, so a lower state at a charge of −3 may have been missed."], "on DD-RSH-CAM": ["Our DFT code then relaxed the perfect cell and twelve of the defect's structures in DD-RSH-CAM, on the same lattice but without dispersion forces. The perfect cell's atoms moved by up to 0.02 Å, which gained 0.14 eV, and the defect's structures were given the same moves beforehand. The valence-band top and the gap of 1.38 eV are DD-RSH-CAM's by our DFT code for the crystal's own cell, whose atoms were relaxed likewise, but on a k-mesh and with its symmetry kept. That widened the gap by 0.02 eV. DD-RSH-CAM's share of exact exchange falls from 100% at short range to 8% at long range, which is the inverse of the crystal's electronic permittivity, and is half way between at 0.4 Å. Where a band edge is made of d levels whose shell isn't full, DD-RSH-CAM's gap can be far too wide: by 1 to 3 eV in the monoxides from MnO to NiO (Liu et al., 2020, J. Phys.: Condens. Matter 32, 015502). In our tests it is 0.7 eV too wide in TiO₂, whose shell is empty, and in LiCoO₂, whose cobalt has no moment, it is 6.5 eV where HSE06 gives 4.2.", "A charge of +1 isn't counted, since its last carriers may belong to the host, and stay near the defect only in so small a cell. But it may be a real state of the defect.", "A charge of −3 isn't counted, since in r²SCAN the last carrier at −3 lies on the host, and is repelled by the defect.", "At each structure's end our DFT code searched for a lower electronic state, with the net spin free. The atoms were held in that search, so it can miss a state that is lower only once they have moved. At a charge of +2 it found a state 0.07 eV lower, with a net moment of 0.0 μB, which isn't counted, since a carrier is in a band or a wide orbital there, which gains too much by exchange with itself in so small a cell. At a charge of 0 the state that counts is that search's, with opposed moments and no net spin, and lies 0.11 eV below the state with no net spin from which the search began, which is part of its gain on relaxing. At a charge of −4 that search didn't finish.", "With r²SCAN+rVV10, VASP also relaxed the states that are stable or nearly so in a larger supercell, of 114 atoms whose images lie 14.4 Å apart, and corrected them likewise. That changed their energies by +0.21 eV at +1, +0.27 eV at 0, +0.01 eV at −1, 0.00 eV at −2, −0.07 eV at −3 and −0.19 eV at −4. In that cell they and the perfect crystal were last relaxed with four k-points in place of one, which by itself changed their energies by up to 0.03 eV, except that a state with a trapped or a widely spread carrier kept one, and takes that change from a state without it. DD-RSH-CAM wasn't run in that cell, and its energies at those charges are given the same changes. A still larger cell might move a level by up to as much again, either way. Any other charge takes the change of the nearest one that was repeated.", "As the Fermi level rises through the gap, the defect's charge seems to go from +1 to 0, then −1, then −2, then −3. (+1/0) isn't settled, and came out 0.00 eV above the valence-band top and 1.38 eV below the conduction-band bottom. (0/−1) lies 0.20 eV above the valence-band top and 1.19 eV below the conduction-band bottom. (−1/−2) lies 0.86 eV above the valence-band top and 0.52 eV below the conduction-band bottom. (−2/−3) isn't settled, and came out 1.23 eV above the valence-band top and 0.15 eV below the conduction-band bottom.", "Counting from the valence-band top, the study from r²SCAN+rVV10's energies, in HSE06's gap of 1.4 eV, has (0/−1) at 0.27 eV; (−1/−2) at 0.93 eV; (−2/−3) at 1.36 eV. That puts (0/−1) 1.12 eV, (−1/−2) 0.46 eV and (−2/−3) 0.03 eV below HSE06's conduction-band bottom. Not all of that study's levels are settled.", "At a charge of −2, with two unpaired electrons and 85% of the atoms' spin on six Mo, it has 4 Se at 2.16 to 2.28 Å, where Mo had 6 Se at 2.51 Å (of which 2 Se are now 3.22 to 3.27 Å away), and lies 0.7 Å off the site. At a charge of −1, with three unpaired electrons and 81% of the atoms' spin on six Mo, it has 4 Se at 2.15 to 2.31 Å, where Mo had 6 Se at 2.51 Å (of which 2 Se are now 3.28 Å away), and lies 0.8 Å off the site. At a charge of −3, with one unpaired electron and 84% of the atoms' spin on four Mo, it has 5 Se at 2.26 to 2.42 Å, where Mo had 6 Se at 2.51 Å (of which 1 Se is now 3.41 Å away), and lies 0.6 Å off the site. At a charge of 0, it has 4 Se at 2.15 to 2.34 Å, where Mo had 6 Se at 2.51 Å (of which 2 Se are now 3.34 Å away), and lies 0.8 Å off the site. At a charge of +1, with one unpaired electron and 63% of the atoms' spin on three Mo, it has 4 Se at 2.15 to 2.35 Å, where Mo had 6 Se at 2.51 Å (of which 2 Se are now 3.33 to 3.37 Å away), and lies 0.8 Å off the site.", "The defect's own relaxation in DD-RSH-CAM gained 0.01 eV at +2, 0.01 eV at +1, 0.12 eV at 0, 0.01 eV at −1, 0.02 eV at −2, 0.03 eV at −3 and 0.01 eV at −4.", "At a charge of −2 the defect can capture a hole from the valence-band top, which frees 0.86 eV. The atoms then move, by 1.6 amu^½ Å in mass-weighted distance, and give 0.05 eV to phonons, so the emission peaks at 0.82 eV. They relax too little within the cell for the phonons' energy to be told from noise, but by a classical estimate the band is 0.12 eV wide at half its height at 300 K. As it came, that energy is 27 meV, for a Huang–Rhys factor of 1.7, which is only for information. The two states' parabolas cross 3.6 eV up, which is the classical barrier to capture without light. Any error in DD-RSH-CAM's gap passes into these energies. With so little relaxation the barrier can't be told from noise either. This hybrid's light, as it's calculated here, wasn't checked against measurement.", "Each layer's mean position in its plane was held, since in a supercell one defect can make whole layers slide, as it couldn't in a large crystal. That near the conduction-band bottom, and at so high a charge, (−2/−3) may not lie in the gap at all, given the error of the correction for the cell's size. No sure result came of the search for a distortion that traps a hole at a charge of −4, so a lower state at a charge of −3 may have been missed."]}, "run_times": ["HSE06 single point, with a search for lower states, in our DFT code, 2 runs (54 atoms): 351 to 574 s each on 8 vCPUs (AMD EPYC, Intel Xeon).", "HSE06 relaxation, with a search for lower states, in our DFT code, 13 runs (54 atoms): 194 to 4,644 s each on 8 vCPUs (AMD EPYC, Intel Xeon).", "HSE06 band edges of the host in our DFT code (6 atoms): 7 s on 16 vCPUs (AMD EPYC).", "HSE06 relaxation of the host's own cell in our DFT code (6 atoms): 10 s on 8 vCPUs (AMD EPYC).", "HSE06 band edges of the host in our DFT code (6 atoms): 25 s on 8 vCPUs (Intel Xeon).", "DD-RSH-CAM single point, with a search for lower states, in our DFT code, 2 runs (54 atoms): 367 to 380 s each on 8 vCPUs (AMD EPYC).", "DD-RSH-CAM relaxation, with a search for lower states, in our DFT code, 13 runs (54 atoms): 278 to 7,277 s each on 8 vCPUs (AMD EPYC, Intel Xeon).", "DD-RSH-CAM band edges of the host in our DFT code (6 atoms): 7 s on 16 vCPUs (AMD EPYC).", "DD-RSH-CAM relaxation of the host's own cell in our DFT code (6 atoms): 13 s on 8 vCPUs (AMD EPYC).", "DD-RSH-CAM band edges of the host in our DFT code (6 atoms): 30 s on 8 vCPUs (Intel Xeon).", "HSE06 single point of a reference in our DFT code, 2 runs (1 to 2 atoms): 11 to 12 s each on 8 vCPUs (AMD EPYC).", "r²SCAN+rVV10 single point, with a search for lower states, in our DFT code, 5 runs (54 atoms): 124 to 535 s each on 8 vCPUs (AMD EPYC, Intel Xeon).", "r²SCAN+rVV10 single point of a reference in our DFT code, 2 runs (1 to 2 atoms): 4 s each on 8 vCPUs (AMD EPYC)."]}